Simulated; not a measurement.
{"property": "core-level binding energies and their shifts (XPS)", "surface": "hydroxylated monoclinic HfO₂(-111), with 2.3 terminal OH and 2.3 bridging OH per nm²", "species": "What this step leaves on the surface.", "step": "Co-reactant's ligand exchange, on hydroxylated monoclinic HfO₂(-111), with 2.3 terminal OH and 2.3 bridging OH per nm²: first HfCl₄ binds at O–H and loses Cl as HCl; then the grafted group loses Cl as HCl to another O–H; and in this step H₂O replaces the grafted group's Cl with OH, releasing HCl", "equation": "(O)₂HfCl₂* + H₂O → (O)₂HfCl(OH)* + HCl", "notation": "A star marks what is bound to the surface. The atoms before a grafted atom count the surface's hydrogens that its ligands have taken, and it may be bonded to more.", "molecules": ["HfCl₄, hafnium tetrachloride", "H₂O, water", "HCl, hydrogen chloride"], "structure_from": "r²SCAN+rVV10 in our DFT code relaxed it, after a search with a learned potential. In that functional the step's energy is +0.35 eV, where a negative one is downhill. That doesn't show that the step occurs, and the product may have lower forms.", "series": ["Core levels after a step on several surfaces: first HfCl₄ binds at X–H and loses Cl as HCl; then the grafted group loses Cl as HCl to another X–H; and in this step H₂O replaces the grafted group's Cl with OH, releasing HCl, changing the surface", "Core levels after a step on hydroxylated monoclinic HfO₂(-111), with 2.3 terminal OH and 2.3 bridging OH per nm²: first HfL₄ binds at O–H and loses L as HL; then the grafted group loses L as HL to another O–H; and in this step H₂O replaces the grafted group's L with OH, releasing HL, changing the ligand L", "Core levels after a step on hydroxylated monoclinic HfO₂(-111), with 2.3 terminal OH and 2.3 bridging OH per nm²: H₂O replaces one Cl of grafted HfCl₄, changing the number of ligands lost to the surface before"], "slab": "The slab was cut from the bulk crystal, with 3 trilayers, of which the lowest is held. Water was split on it, at places that were sought with the learned potential PET-MAD and ranked in r²SCAN+rVV10. Its back has the same ending, which is held too. Here its cell has 79 O, 37 Hf, 11 H and Cl in all, on 1.31 nm², which makes 0.76 of the added species per nm². A terminal OH can lean over to bridge two Hf at almost no change of energy, so an adsorbate can move it. On the like face of ZrO₂ every OH is bridging.", "definition": "A binding energy is the energy that takes one electron out of that atom's core shell, with the other electrons relaxed and the nuclei held, as in the main line of an X-ray photoelectron spectrum (XPS). It counts from the clean face's vacuum level, with the substrate's own lines held where they are on the clean face, as spectra are aligned in practice. A measured spectrum counts from the sample's Fermi level, and so lies several eV lower, so it's the distances between the lines here, the substrate's included, that compare with one. A shift is this line less the other, so that a positive one is a higher binding energy. Its initial-state part is the change in the depth of the shell's Kohn–Sham level without a hole, and its final-state part is the rest, which is negative where the hole is better screened. Satellites, multiplets and vibrations are left out.", "method": "Plane-wave PAW DFT in VASP 6.6.1, in r²SCAN, HSE06 and PBEsol, all on that one structure, with a cutoff of 450 eV, real-space projectors, Gaussian smearing of 0.05 eV, the Γ point, and the Coulomb kernel cut off across the vacuum. The PAW files are O, Hf_sv_GW, H and Cl_GW. Each energy is the difference of two self-consistent total energies, with and without the hole (ΔSCF). The hole is spherical and has no spin, and the rest of the core is frozen. The runs have no spin. The electron leaves the slab. Our own classical correction turns the thin slab, with a hole in every cell, into a thick solid with one hole. It treats the hole as a charge in a layered dielectric (after Komsa and Pasquarello, Phys. Rev. Lett. 110, 095505, 2013), whose permittivity is the slab's own answer to a field in r²SCAN. With a hole the bands' fillings are held, with few or no empty bands, so VASP's warnings of too few bands and of their order are expected. The energy is minimised until a step gains under 3 meV, or for at most 16 steps (twice, if those still gain over 30), in PBEsol from the ground state's orbitals, and then in each other functional from the last one's. That aims at the state which grows out of the ground state, though where the hole pulls an empty level down, electrons can drift into it. Charges are Bader's, from critic2, and count the hole's own. They're only a rough guide to a shift, since a hole makes its atom's basin swell, and the border between two atoms of one element moves easily. So a species' gain of Bader electrons overstates what the hole draws from the slab, most of all where its atom is bonded to the surface. A bond here is a distance within about 0.4 Å of the sum of two covalent radii.", "scale": "The calculation gives only differences, so each functional is made to match one measured line of each element, which no shift depends on: Hf 4f7/2 at 14.2 eV from the Fermi level in hafnium (as given by the X-Ray Data Booklet), with HSE06 made to match r²SCAN on HfCl4 gas instead; O 1s at 539.9 eV in H2O gas (as given by Ozaki et al., 2016); Cl 2p3/2 at 207.39 eV in HCl gas (as given by Beach, 1985). ", "known_errors": "Our lab check was on OH, water and small molecules on oxides, half of them on TiO₂. r²SCAN missed 14 measured shifts between two lines of one element in one sample by 0.30 eV on average, or 11% of their mean size (HSE06 by 0.31 eV and PBEsol by 0.29 eV), and by 1.1 at most, and had the right sign in 14 of the 14 of 0.2 eV or more. It missed 4 distances between lines of unlike elements by 0.34 eV on average, or 0.16% (HSE06 by 0.26 eV and PBEsol by 0.53 eV), and by 0.5 at most. That met our own marks. It had no case like this one, with such a species on this sort of substrate, so these values' errors may be larger. A transition metal's own line in a compound is less sure: r²SCAN missed 6 measured shifts of Ti, Cr, Fe and Co between gases by 0.45 eV on average, or 18% (HSE06 by 0.30 eV). The scale of Hf is set in a metallic crystal, and carries over to other materials less well. On such scales r²SCAN's binding energies of gases were off from measurements by -0.1 to +0.1 eV for Sn, -1.2 to -0.3 eV for Ti, -1.1 to -0.3 eV for Cr, +0.3 to +0.4 eV for Fe and +0.2 to +0.9 eV for Co (at most 0.3%), and no other element was tested. A distance between such a line and another element's has that error too, and shifts between like compounds should be surer. On the molecules by which we chose the PAW files, r²SCAN's shifts differed on average from those of all-electron PySCF, whose whole core relaxes, by 0.04 eV for Hf (2%; 3 molecules; 0.25 eV in the final-state part alone), 0.03 eV for O (2%; 8 molecules; 0.05 eV in the final-state part alone) and 0.09 eV for Cl (3%; 7 molecules; 0.03 eV in the final-state part alone). In tests on a few insulators and semiconductors, a line moved by 0.03 eV on average and 0.16 at most with the holes twice as far apart, at the same coverage (21 holes, in PBEsol); by 0.03 eV on average and 0.10 at most with a thicker slab (9 holes, in PBEsol); by 0.01 eV on average and 0.08 at most with a finer k-mesh (15 holes, in PBEsol); by 0.03 eV on average and 0.13 at most with a cutoff of 600 eV and exact projectors (9 holes, in r²SCAN). Between our thin slabs of one compound, the distance of the substrate's own lines from each other varies by up to about 0.4 eV (0.7 in SrTiO₃). No shift of a surface species from a free molecule was checked against measurements, and such a one also has the error of the face's vacuum level. The lines are for this coverage, and include the field of the species in the other cells. In three PBEsol tests outside metals, a quarter of the coverage moved a line by 0.14 to 0.37 eV, or 14 to 27% of the species' change to the vacuum level. A line also depends on its structure: bonds 0.02 Å shorter moved one molecule's Hf 4f by 0.22 eV.", "substrate": {"about": "Its own lines are of a hole on one atom near the clean slab's middle, which is only 5 Å under its outermost atoms, moved by their initial-state shifts to the mean of that element's atoms there.", "binding_energy_eV": {"Hf 4f7/2": {"r²SCAN": 21.33, "HSE06": 21.31, "PBEsol": 20.97}, "O 1s": {"r²SCAN": 535.2, "HSE06": 535.2, "PBEsol": 535.35}}, "standard_deviation_of_those_atoms'_levels_in_r²SCAN_eV": {"Hf": 0.05, "O": 0.21}, "electronic_permittivity_in_the_slab's_middle_in_r²SCAN": 4.5, "change_of_the_vacuum_level_from_the_clean_face's_in_r²SCAN_eV": 0.22}, "lines": [{"line": "Hf 4f7/2", "atom": "Hf1", "which_is": "Hf in ClHHfO, bonded to O and Cl, and to 2 O of the surface", "atoms_like_it_with_itself": 1, "bond_lengths_ang": {"O": [2.02], "Cl": [2.36], "surface O": [1.88, 1.91]}, "height_over_the_clean_face's_outermost_heavy_atom_ang": 0.8, "binding_energy_eV": {"r²SCAN": 21.76, "HSE06": 21.77, "PBEsol": 21.41}, "shifts": [{"from": "the substrate's own line", "eV": {"r²SCAN": 0.43, "HSE06": 0.47, "PBEsol": 0.44}, "initial-state_part_in_r²SCAN_eV": 0.03, "final-state_part_in_r²SCAN_eV": 0.4}, {"from": "free HfCl4's Hf bonded to 4 Cl", "eV": {"r²SCAN": -2.51, "HSE06": -2.49, "PBEsol": -2.48}, "initial-state_part_in_r²SCAN_eV": -1.62, "final-state_part_in_r²SCAN_eV": -0.89}], "in_r²SCAN": {"bader_charge_without_and_with_the_hole_e": [2.47, 2.59], "species'_gain_of_bader_electrons_with_the_hole": 0.55, "correction_for_the_hole's_images_already_included_eV": 2.63}}, {"line": "O 1s", "atom": "O2", "which_is": "O in ClHHfO, bonded to H and Hf, and to Hf of the surface", "atoms_like_it_with_itself": 1, "bond_lengths_ang": {"H": [0.97], "Hf": [2.02], "surface Hf": [2.31]}, "height_over_the_clean_face's_outermost_heavy_atom_ang": 0.6, "binding_energy_eV": {"r²SCAN": 537.41, "HSE06": 537.44, "PBEsol": 537.39}, "shifts": [{"from": "the substrate's own line", "eV": {"r²SCAN": 2.21, "HSE06": 2.25, "PBEsol": 2.04}, "initial-state_part_in_r²SCAN_eV": 1.18, "final-state_part_in_r²SCAN_eV": 1.03}, {"from": "free H2O's O bonded to 2 H", "eV": {"r²SCAN": -2.48, "HSE06": -2.46, "PBEsol": -2.51}, "initial-state_part_in_r²SCAN_eV": 0.82, "final-state_part_in_r²SCAN_eV": -3.3}], "in_r²SCAN": {"bader_charge_without_and_with_the_hole_e": [-1.33, null], "species'_gain_of_bader_electrons_with_the_hole": 0.27, "correction_for_the_hole's_images_already_included_eV": 2.58}}, {"line": "Cl 2p3/2", "atom": "Cl3", "which_is": "Cl in ClHHfO, bonded to Hf", "atoms_like_it_with_itself": 1, "bond_lengths_ang": {"Hf": [2.36]}, "height_over_the_clean_face's_outermost_heavy_atom_ang": 2.8, "binding_energy_eV": {"r²SCAN": 204.32, "HSE06": 204.38, "PBEsol": 204.29}, "shifts": [{"from": "free HfCl4's Cl bonded to Hf", "eV": {"r²SCAN": -1.81, "HSE06": -1.77, "PBEsol": -1.85}, "initial-state_part_in_r²SCAN_eV": -1.02, "final-state_part_in_r²SCAN_eV": -0.79}], "in_r²SCAN": {"bader_charge_without_and_with_the_hole_e": [-0.67, 0.1], "species'_gain_of_bader_electrons_with_the_hole": 0.24, "correction_for_the_hole's_images_already_included_eV": 2.94}}, {"line": "Hf 4f7/2", "atom": "Hf4", "which_is": "surface Hf bonded to 6 O, and to O of the species", "atoms_like_it_with_itself": 1, "bond_lengths_ang": {"O": [2.04, 2.07, 2.1, 2.13, 2.27, 2.31], "species O": [2.31]}, "height_over_the_clean_face's_outermost_heavy_atom_ang": -1.6, "binding_energy_eV": {"r²SCAN": 21.64, "HSE06": 21.64, "PBEsol": 21.26}, "shifts": [{"from": "the substrate's own line", "eV": {"r²SCAN": 0.31, "HSE06": 0.34, "PBEsol": 0.29}, "initial-state_part_in_r²SCAN_eV": 0.24, "final-state_part_in_r²SCAN_eV": 0.07}], "in_r²SCAN": {"bader_charge_without_and_with_the_hole_e": [2.65, 2.79], "correction_for_the_hole's_images_already_included_eV": 2.34}}, {"line": "O 1s", "atom": "O5", "which_is": "surface O bonded to 2 Hf, and to Hf of the species", "atoms_like_it_with_itself": 1, "bond_lengths_ang": {"Hf": [2.08, 2.27], "species Hf": [1.91]}, "height_over_the_clean_face's_outermost_heavy_atom_ang": -0.6, "binding_energy_eV": {"r²SCAN": 535.67, "HSE06": 535.68, "PBEsol": 535.79}, "shifts": [{"from": "the substrate's own line", "eV": {"r²SCAN": 0.47, "HSE06": 0.49, "PBEsol": 0.44}, "initial-state_part_in_r²SCAN_eV": 0.22, "final-state_part_in_r²SCAN_eV": 0.25}], "in_r²SCAN": {"bader_charge_without_and_with_the_hole_e": [-1.26, -0.76], "correction_for_the_hole's_images_already_included_eV": 2.47}}, {"line": "O 1s", "atom": "O6", "which_is": "surface O bonded to Hf, and to Hf of the species", "atoms_like_it_with_itself": 1, "bond_lengths_ang": {"Hf": [2.05], "species Hf": [1.88]}, "height_over_the_clean_face's_outermost_heavy_atom_ang": 0.1, "binding_energy_eV": {"r²SCAN": 535.09, "HSE06": 535.09, "PBEsol": 535.21}, "shifts": [{"from": "the substrate's own line", "eV": {"r²SCAN": -0.11, "HSE06": -0.11, "PBEsol": -0.14}, "initial-state_part_in_r²SCAN_eV": -0.3, "final-state_part_in_r²SCAN_eV": 0.19}], "in_r²SCAN": {"bader_charge_without_and_with_the_hole_e": [-1.22, -0.72], "correction_for_the_hole's_images_already_included_eV": 2.55}}], "agreement_of_the_functionals": {"shifts_whose_sign_they_agree_on": 8, "shifts_whose_sign_they_disagree_on": 0, "their_mean_span": "0.07 eV, or 5% of the shifts' mean size"}, "clean_face's_top_atoms'_binding_energies_in_r²SCAN_eV": ["O bonded to H and Hf, 0.0 Å deep: 535.96", "Hf bonded to 7 O, 1.9 Å deep: 21.28", "Hf bonded to 7 O, 2.2 Å deep: 21.59", "O bonded to H and 2 Hf, 0.6 Å deep: 536.22", "O bonded to 3 Hf, 1.3 Å deep: 534.75", "O bonded to 3 Hf, 1.2 Å deep: 535.15", "Hf bonded to 6 O, 1.9 Å deep: 21.52", "O bonded to 4 Hf, 2.8 Å deep: 535.51", "O bonded to 3 Hf, 2.0 Å deep: 534.75", "O bonded to 3 Hf, 1.7 Å deep: 535.11", "O bonded to 3 Hf, 3.2 Å deep: 535.19"], "structure": {"about": "In Å, with z along the outward normal. The atoms with lines are numbered, and the rest of the species and the slab's nearest atoms follow.", "cell_ang": [[11.87, 0.0, 0.0], [-4.945, 11.033, 0.0], [0.0, 0.0, 24.0]], "atoms": ["Hf1 0.00 0.00 0.00", "O2 -2.00 0.21 -0.19", "Cl3 0.87 -0.91 1.99", "Hf4 -2.08 -0.35 -2.43", "O5 -0.22 -1.22 -1.46", "O6 0.98 1.43 -0.72", "H -2.58 0.98 -0.23", "O -3.18 1.63 -1.98", "O -1.05 -1.27 -3.94", "Hf 1.21 1.81 -2.72", "O -0.81 1.25 -2.73", "Hf 0.70 -2.15 -3.08", "O -3.83 -0.26 -3.59", "O -2.99 -2.26 -2.14", "O 3.28 1.43 -2.19", "O -0.54 -3.73 -2.58", "O 2.50 -2.15 -1.98", "O 1.64 -0.14 -3.46", "O 0.11 3.65 -2.56", "Hf -5.06 -1.88 -2.74", "Hf -1.90 3.11 -2.76", "Hf -4.94 1.57 -3.05", "O -2.16 0.29 -5.93"]}, "run_times": ["the ground state of a slab in VASP, in PBEsol and then r²SCAN and then HSE06, with its answer to a field (128 atoms): 4,389 s on 16 vCPUs (Intel Xeon).", "a core hole of a slab in VASP, in PBEsol and then r²SCAN and then HSE06, 6 runs (128 atoms): 1,537 to 3,010 s each on 16 vCPUs (AMD EPYC, Intel Xeon)."]}